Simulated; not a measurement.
{"fragment": "cyclo[C(CHCH3)CHCHCHCHCH]", "formula": "C8H9", "face": "Ru(0001)", "about": "Part of a network of reactions for the thermal atomic layer deposition of Ru on itself. The slab was cut from the crystal at rev-vdW-DF2's lattice (a = 2.711, c = 4.276 Å), and is 6.4 Å thick, with its lowest 50% of atoms held. In rev-vdW-DF2's tests of this slab with Cl, CO and an adatom, a finer k-mesh than the energies' moved an energy of adsorption by up to 0.01 eV (0.5%), a wider cell (where the site was the same) by 0.01 eV (0.6%), and more held layers by 0.07 eV (3.3%), where the percentages are of those energies' mean size.", "method": "Plane-wave PAW DFT. rev-vdW-DF2 made the structures and vibrations, from starts that learned potentials proposed, and r²SCAN+rVV10, optB88-vdW and RPBE are single points on those structures. optB88-vdW is close kin to rev-vdW-DF2, so their agreement shows little, and RPBE has no dispersion, so it binds large fragments too weakly. A star marks what is adsorbed. Each fragment is alone in its cell on a clean face, where a film that grows is crowded and rough. Energies are electronic, with no zero-point energy unless they say so. The slab is Ru64, with its lowest 32 atoms held, in a cell of 1.02 nm² by 22.5 Å, with a dipole correction. Its k-mesh is 2×2 shifted for structures and 3×3 shifted for energies, which are extrapolated from a Gaussian smearing of 0.2 eV. Each energy had a search for lower electronic states. rev-vdW-DF2's also tested for a magnet, and the other methods have spin only where it found one. Free molecules and solids were relaxed in rev-vdW-DF2 too, in cells and meshes of their own, and each method has one cutoff for them and the slab. Atoms count as bonded within 1.22 times the sum of their covalent radii plus 0.1 Å, and hollows of different stacking aren't told apart. Wavenumbers are with the slab held still, so by the reduced mass the stretch of a bond to one of its atoms is too low, by up to about half where that atom is much the lighter.", "search": "The learned potential PET-MAD relaxed 112 starts, which were made by docking it at random sites. It then tried 96 changes to the lowest. Another learned potential relaxed 144 more starts. DFT relaxed 2 of the proposed structures.", "known_errors": ["Against 9 binding energies of H, O and small molecules on Ru, Rh and Ir, derived from measurements, the mean absolute error was 0.33 eV (29% of the mean size) in rev-vdW-DF2, 0.49 (43%) in r²SCAN+rVV10, 0.33 (29%) in optB88-vdW and 0.29 (25%) in RPBE. In rev-vdW-DF2, all of them were too strong. RPBE's error is mostly that of NH₃ and two alkanes, which it binds too weakly or not at all. In rev-vdW-DF2, 7 differences between them of over 0.2 eV (0.61 on average) were 25% off, and 100% had the right sign. So rev-vdW-DF2 missed our pass mark (0.2 eV and 25%, with differences under 50% off and 85% right in sign). Trends between faces are barely tested. No measured case had a halogen, a precursor or a large ligand, or was on Mo or a compound.", "A random 75 early fragments were searched again, about three times as hard and from another seed. In rev-vdW-DF2 that found a state over 0.1 eV lower (3% of a mean formation energy) in 6 of them, by at most 0.8 eV. The larger ones among them had had about 50 to 65 starts on PET-MAD, where later ones have 112."], "first_starts_that_became_something_else_on_PET-MAD": {"cyclo[C(CHCH3)CHCHCCHCH]* + H*": 5, "cyclo[C(CHCH3)CHCCHCHCH]* + H*": 4, "cyclo[C(CHCH3)CCHCHCHCH]* + H*": 2}, "formation_energy_eV": {"reaction": "8 CH4(g) → cyclo[C(CHCH3)CHCHCHCHCH]* + 11.5 H2(g)", "rev-vdW-DF2": 4.89, "r²SCAN+rVV10": 5.54, "optB88-vdW": 5.05, "RPBE": 8.13, "range": "3.24 eV, 55% of their mean size (0.65 eV without RPBE)", "signs": "agree"}, "in_rev-vdW-DF2": {"bonded": "C to 1 Ru (×6)", "bonds_to_the_slab_Å": {"C5–Ru(s)": [2.21], "C8–Ru(s)": [2.16], "C10–Ru(s)": [2.53], "C12–Ru(s)": [2.17], "C14–Ru(s)": [2.48], "C16–Ru(s)": [2.16]}, "own_bonds_Å": {"C1–C5": 1.51, "C5–C7": 1.45, "C7–C8": 1.46, "C8–C10": 1.44, "C10–C12": 1.44, "C12–C14": 1.44, "C7–C16": 1.46, "C14–C16": 1.44}, "bader_charge_e": -0.46, "bader_charges_e": {"C1": 0.02, "C5": -0.11, "C7": -0.06, "C8": -0.12, "C10": -0.11, "C12": -0.1, "C14": -0.11, "C16": -0.12}, "work_function_eV": {"clean": 5.3, "with_it": 4.16}, "d_band_centre_of_the_bonded_atoms_when_clean_eV": -1.46, "largest_move_of_a_slab_atom_Å": 0.07, "wavenumbers_cm-1": "72 85 93 186 210 256 262 278 311 418 435 489 515 528 557 646 714 747 767 779 835 852 858 911 948 960 974 1013 1055 1105 1111 1181 1246 1311 1341 1348 1358 1382 1397 1407 1420 1436 2858 2907 2961 2983 2983 2988 3045 3063 3072", "poses_and_their_eV_above_it_on_the_structures_mesh": [["C to 1 Ru (×6)", 0.0], ["C to 1 Ru (×7)", 0.15]], "structure_Å": "C1 0.00 0.00 2.94; H2 -0.99 0.48 2.82; H3 0.74 0.70 2.52; H4 0.21 -0.09 4.03; C5 0.02 -1.36 2.27; H6 -0.82 -1.99 2.58; C7 1.26 -2.09 2.16; C8 2.55 -1.42 2.18; H9 2.61 -0.41 2.59; C10 3.76 -2.19 2.14; H11 4.70 -1.68 2.41; C12 3.75 -3.63 2.17; H13 4.60 -4.16 2.61; C14 2.47 -4.29 2.14; H15 2.43 -5.35 2.41; C16 1.24 -3.55 2.17; H17 0.35 -4.04 2.57; Ru(s) -0.08 -1.35 0.07; Ru(s) 2.67 -1.33 0.03; Ru(s) 4.02 -3.73 0.02; Ru(s) 1.27 -3.76 0.03"}, "run_times": ["a search for a fragment's poses with the learned potential PET-MAD (81 atoms): 669 s on 16 vCPUs (AMD EPYC).", "relaxations with a learned potential, and not DFT (81 atoms): 31 s on one shared H100.", "rev-vdW-DF2 relaxation of a slab, 3 runs (64 to 81 atoms): 29 to 142 s each on 16 vCPUs (AMD EPYC).", "rev-vdW-DF2 single point on a slab, with a search for lower electronic states, 3 runs (64 to 81 atoms): 16 to 310 s each on 16 vCPUs (AMD EPYC).", "r²SCAN+rVV10 single point on a slab, with a search for lower electronic states, 2 runs (64 to 81 atoms): 124 to 130 s each on 16 vCPUs (AMD EPYC).", "optB88-vdW single point on a slab, with a search for lower electronic states, 2 runs (64 to 81 atoms): 32 to 53 s each on 16 vCPUs (AMD EPYC).", "RPBE single point on a slab, with a search for lower electronic states, 2 runs (64 to 81 atoms): 24 to 33 s each on 16 vCPUs (AMD EPYC).", "rev-vdW-DF2 force constants of an adsorbate by finite differences in the DFT code, 3 runs (81 atoms): 424 to 635 s each on 16 vCPUs (AMD EPYC, Intel Xeon)."]}